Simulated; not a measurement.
{"formula": "RbBiGeS4", "space_group": "P2_1/c", "property": "a calculation that gave no result", "of": "the gap in a hybrid that is tuned to an exact condition in this crystal", "method": {"name": "an optimally tuned hybrid, starting from the crystal as relaxed in r²SCAN+rVV10", "program": "Our DFT code; Quantum ESPRESSO 7.5 and the patched development version 8.0dev_s227 for the tuning; Wannier90 4.0.3", "in_general": "It is a PBE-based variant of Wing et al.'s hybrid (arXiv:2012.03278). Exact exchange has a share 1/ε∞ at long range. At short range it is tuned until removing an electron from a valence Wannier function costs its level's depth. Elements beyond Ni bring spin–orbit coupling. On 16 simple solids' measured cells, ours missed measured gaps by 0.13 eV on average, 0.4 at worst, allowing for omitted zero-point motion. Quantum ESPRESSO gives the energies, Wannier90 the function, pydefect the images' term and our DFT code the bands. Our own scripts find the share and the function's level and spread, and take spin–orbit coupling and off-mesh edges from a simpler hybrid."}, "notes": ["Its times may leave out other runs that it had begun."], "structure": {"cell": {"a": 6.57, "b": 6.784, "c": 17.804, "beta": 108.32}, "sites": [["Rb", "4e", 0.225, 0.2505, 0.466], ["Bi", "4e", 0.2626, 0.2052, 0.2205], ["Ge", "4e", 0.2936, 0.7306, 0.8413], ["S", "4e", 0.0859, 0.7527, 0.4167], ["S", "4e", 0.0858, 0.6734, 0.7174], ["S", "4e", 0.4735, 0.5124, 0.1355], ["S", "4e", 0.5025, 0.0037, 0.1445]], "relaxed_in": "r²SCAN+rVV10", "starting_structure": "a measured one from the Crystallography Open Database"}, "notes_on_the_results": {"notes": ["The electrons did not reach self-consistency in the tuning's supercell."]}, "run_times": {"this_calculation": ["Our DFT code, r²SCAN DFPT permittivity and Born charges with their ground state (28 atoms, 24 k-points, further k-points of its own for the field's response): 47 s on 16 vCPUs (AMD EPYC)."]}}